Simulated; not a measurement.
{"formula": "Y3InO", "space_group": "I4/mmm", "property": "orbital make-up of the electronic states", "method": {"name": "r²SCAN, with Löwdin's projections of the states", "program": "our DFT code", "known_error": "In our tests on 61 crystals, our DFT code and VASP agreed within 0.05 eV on a centre and 1 point on a share nine times in ten, but another choice of orbitals often changes a share by 10 to 60% of itself, and typically moves a centre by 0.1 eV, or by 0.3 for an early metal's d and 0.7 for a metal's p."}, "notes": ["Our DFT code projects the states on free atoms' orbitals, made orthogonal by Löwdin's method, and our own script averages over energy, so counts and shares are approximate.", "A shell's centre is the mean energy of the middle 80% of its filled states, over all its element's atoms, and its marks are the means around their 10% and 90% points. Its count includes its share of the bonds, so a formally empty shell has one too.", "What a shell has below the lowest energy that is counted, as in the 2s bands of N, O and F, is left out, so its count can be short.", "Energies are from the Fermi level, and states are counted down to −12 eV, or −17 for In 5s. A shell may have gaps between its marks, so its centre is a mean and needn't be a level. Weight in a distant band can pull a mark far out, and the centre too.", "Densities of states are of both spins, and are converged to about 5%, except beside narrow peaks and in dips. Those at the Fermi level are averaged over about 0.1 eV, so beside a steep edge they take in its tail.", "The rest of the states lies in shells that aren't named, such as most elements' outer s, or in no orbital, as between the atoms. Most metals' empty p shells aren't projected on, so their neighbours' counts and shares take in part of that weight.", "The d shell of Y is wide enough to take in part of the neighbours' states, so its weight in the filled states and at the Fermi level can be too high.", "These states are calculated without spin–orbit coupling, which would split In 5p."], "caution": "The crystal's structure or ground state is in some doubt; see the notes after the results.", "structure": {"cell": {"a": 4.609, "c": 21.981}, "sites": [["Y", "4c", 0, 0.5, 0], ["Y", "4d", 0, 0.5, 0.25], ["Y", "4e", 0, 0, 0.1245], ["In", "4e", 0, 0, 0.3847], ["O", "4e", 0, 0, 0.2256]], "relaxed_in": "r²SCAN", "starting_structure": "a calculated one from the Alexandria database"}, "values": {"filled_shells": {"Y 4d": {"electrons_per_atom": 1.9, "centre_eV": -2.11, "lower_mark_eV": -6.3, "upper_mark_eV": -0.4}, "In 5s": {"electrons_per_atom": 1.2, "centre_eV": -5.68, "lower_mark_eV": -6.7, "upper_mark_eV": -4.3}, "In 5p": {"electrons_per_atom": 2.6, "centre_eV": -1.64, "lower_mark_eV": -3.2, "upper_mark_eV": -0.8}, "O 2p": {"electrons_per_atom": 4.9, "centre_eV": -6.24, "lower_mark_eV": -7.0, "upper_mark_eV": -5.5}}, "states_at_the_fermi_level_per_eV_per_atom": 0.55, "mean_states_per_eV_per_atom_in_ranges_from_the_fermi_level": {"−1.5 to 0 eV": 0.67, "−0.3 to 0 eV": 0.41, "0 to 0.3 eV": 0.58, "0 to 1.5 eV": 0.75}, "shares_at_the_fermi_level_percent": {"Y 4d": 81, "In 5p": 8, "O 2p": 2, "In 5s": 1, "the rest": 9}, "states_at_the_fermi_level_per_eV_per_atom_of_its_element": {"Y 4d": 0.74, "In 5s": 0.014, "In 5p": 0.22, "O 2p": 0.049}}, "ground_state": {"method": "r²SCAN", "program": "our DFT code", "energy_above_hull_meV_per_atom": 64, "magnetic_order": "ferromagnetic", "kind_of_order_is_decided_in_this_method": false}, "notes_on_the_results": {"notes": ["Within 1.5 eV of the Fermi level the density of states, per eV and atom and averaged over about 0.1 eV, is highest (1.16) at −1.00 eV. It stays above half of that from −1.43 to −0.73 eV. Within 1.5 eV of the Fermi level it is lowest (0.34) at −0.35 eV.", "The remaining notes are on the crystal's structure and ground state.", "Another structure of this formula, one built by analogy with a form of Pr₃InO, in space group Pm-3m, lies 50 meV per atom below the crystal.", "The magnetic order is undecided, since the lowest states are too close to rank with confidence. DFT often gives a metal weak moments that the real one lacks, so this one's may not be real."]}, "run_times": {"this_property": ["Our DFT code, r²SCAN single point with density of states (10 atoms, 8×8×8 k-mesh, 15×15×15 k-mesh for the density of states, spin-polarised): 92 s on 16 vCPUs (Intel Xeon)."]}}